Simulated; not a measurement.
{"formula": "TlPbPS4", "space_group": "Pnma", "property": "orbital make-up of the electronic states", "method": {"name": "r²SCAN+rVV10, with Löwdin's projections of the states", "program": "our DFT code", "known_error": "In our tests on 61 crystals, our DFT code and VASP agreed within 0.05 eV on a centre and 1 point on a share nine times in ten, but another choice of orbitals often changes a share by 10 to 60% of itself, and typically moves a centre by 0.1 eV, or by 0.3 for an early metal's d and 0.7 for a metal's p."}, "notes": ["Our DFT code projects the states on free atoms' orbitals, made orthogonal by Löwdin's method, and our own script averages over energy, so counts and shares are approximate.", "A shell's centre is the mean energy of the middle 80% of its filled states, over all its element's atoms, and its marks are the means around their 10% and 90% points. Its count includes its share of the bonds, so a formally empty shell has one too.", "Energies are from the valence-band top, and states are counted down to −17 eV. A shell may have gaps between its marks, so its centre is a mean and needn't be a level. Weight in a distant band can pull a mark far out, and the centre too.", "The shares of the highest filled and the lowest empty state are means over any states that are degenerate with them. Those within 0.3 eV can differ, since a flatter band nearby can outweigh that state.", "The rest of the states lies in shells that aren't named, such as most elements' outer s, or in no orbital, as between the atoms.", "These states are calculated without spin–orbit coupling, which would split Pb 6p and Tl 6p.", "The remaining notes are on the crystal's structure and ground state.", "The gap in r²SCAN+rVV10 is typically 20 to 30% too narrow, by our tests.", "With spin–orbit coupling a gap in r²SCAN+rVV10 is usually too narrow, so it needn't be nearer the real one than the gap without."], "values": {"filled_shells": {"Tl 6s": {"electrons_per_atom": 1.9, "centre_eV": -3.68, "lower_mark_eV": -5.5, "upper_mark_eV": -0.6}, "Tl 6p": {"electrons_per_atom": 0.9, "centre_eV": null, "lower_mark_eV": null, "upper_mark_eV": -0.7}, "Pb 6s": {"electrons_per_atom": 2.0, "centre_eV": -6.55, "lower_mark_eV": -8.6, "upper_mark_eV": -1.0}, "Pb 6p": {"electrons_per_atom": 1.4, "centre_eV": null, "lower_mark_eV": null, "upper_mark_eV": -1.2}, "P 3p": {"electrons_per_atom": 2.8, "centre_eV": null, "lower_mark_eV": null, "upper_mark_eV": -3.9}, "S 3p": {"electrons_per_atom": 4.6, "centre_eV": -2.17, "lower_mark_eV": -6.0, "upper_mark_eV": -0.4}}, "shares_within_0.3_eV_of_the_valence_band_top_percent": {"S 3p": 85, "Tl 6s": 5, "Pb 6s": 5, "Tl 6p": 1, "Pb 6p": 1, "P 3p": 1, "the rest": 2}, "shares_within_0.3_eV_of_the_conduction_band_bottom_percent": {"S 3p": 24, "Tl 6p": 24, "Pb 6p": 20, "P 3p": 5, "the rest": 26}, "shares_of_the_highest_filled_state_percent": {"S 3p": 75, "Pb 6s": 13, "Tl 6s": 8, "P 3p": 1, "the rest": 3}, "shares_of_the_lowest_empty_state_percent": {"Tl 6p": 49, "S 3p": 19, "P 3p": 4, "Pb 6p": 2, "Tl 6s": 1, "the rest": 25}}, "structure": {"cell": {"a": 12.284, "b": 6.571, "c": 8.663}, "sites": [["Tl", "4c", 0.1063, 0.25, 0.1263], ["Pb", "4c", 0.1313, 0.25, 0.6066], ["P", "4c", 0.3468, 0.25, 0.8738], ["S", "4c", 0.432, 0.25, 0.0776], ["S", "4c", 0.4489, 0.25, 0.6873], ["S", "8d", 0.2469, 0.0014, 0.8641]], "relaxed_in": "r²SCAN+rVV10", "starting_structure": "a measured one from the Crystallography Open Database"}, "ground_state": {"method": "r²SCAN+rVV10", "program": "our DFT code", "energy_above_hull_meV_per_atom": 0, "magnetic_order": "none"}, "notes_on_the_results": {"notes": ["Part of Tl 6p lies far down, among the s bands, which pull its lower mark down to −13.6 eV, and can pull its centre too, which comes out at −4.17 eV, so neither is given as a value.", "Part of Pb 6p lies far down, among the s bands, which pull its lower mark down to −12.1 eV, and can pull its centre too, which comes out at −3.54 eV, so neither is given as a value.", "Part of P 3p lies far down, among the s bands, which pull its lower mark down to −12.8 eV, and can pull its centre too, which comes out at −7.57 eV, so neither is given as a value."]}, "run_times": {"this_property": ["Our DFT code, r²SCAN+rVV10 single point with density of states (28 atoms, 36 k-points, 315-point k-mesh for the density of states): 65 s on 16 vCPUs (AMD EPYC)."]}}